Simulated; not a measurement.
{"formula": "CuSCN", "space_group": "R3m", "property": "vacancy", "of": {"defect": "Cu vacancy", "charge": 0}, "method": {"name": "r²SCAN supercell, relaxed in a fixed cell", "program": "dft", "known_error": "In 25 pure metals the vacancy's energy was 0.3 eV from the measured one on average and up to 1.1 eV off, and five vacancies other than O's in compounds with a gap were 0.2 to 1.1 eV too low; no alloy or metallic compound was checked, and of magnetic compounds only two oxides, whose O vacancies were 0.3 and 0.9 eV too high."}, "notes": ["It is in a supercell of 64 atoms that repeats every 10.3 Å.", "In the compound the chemical potential of Cu is at most its element's, and wherever it is lower, the vacancy costs less by as much.", "Only the neutral defect was calculated, though in a crystal with a gap a charged one may cost less.", "The remaining notes are on the crystal's structure and ground state.", "r²SCAN puts Cu's and Ag's filled d levels too high, so such a compound's gap is typically 0.6 to 1.1 eV too narrow, and can close."], "caution": "Some of these results are doubtful; see the notes after them.", "structure": {"cell": {"a": 3.788, "c": 16.377}, "sites": [["Cu", "3a", 0, 0, 0], ["C", "3a", 0, 0, 0.1862], ["N", "3a", 0, 0, 0.115], ["S", "3a", 0, 0, 0.2876]], "relaxed_in": "r²SCAN", "starting_structure": "a calculated one from the Materials Project"}, "values": {"formation_energy_with_its_atom_put_in_its_element_eV": 0.5, "the_same_with_no_atom_moved_eV": 0.58, "element_as": "fcc Cu (space group Fm-3m)", "change_of_net_moment_muB": null}, "ground_state": {"method": "r²SCAN", "program": "dft", "energy_above_hull_meV_per_atom": 286, "magnetic_order": "none"}, "notes_on_the_results": {"notes": ["Relaxing moves the nearest atom, N, by 0.03 Å outwards.", "It has no moment in this cell, where both spins share an odd number of electrons equally, though a lone vacancy would have at least one unpaired. The crystal's gap in r²SCAN is 2.39 eV, and the vacancy leaves 1.0 holes in the valence band or near it. Electrons or holes crowd the band of so small a cell, and an estimate of that, 0.13 eV, has been taken off the energy. Even so, the vacancy's energy can lie 0.5 eV from a lone one's.", "Many real oxides, nitrides and halides trap a hole on one or two anions beside a cation's vacancy, and a functional without exact exchange tends to spread it. So such a vacancy's empty levels may lie much deeper in the gap, and nothing here shows that it is a shallow acceptor.", "A learned potential (PET-OMat) gave DFT its first guess. It also pushed the atoms around this vacancy to look for other minima, and the lowest that it reached in that way led DFT to the same energy as another starting structure."]}, "run_times": {"this_property": ["The learned potential PET-OMat, relaxations of a supercell with a vacancy (63 atoms, 1 defect position): 2.6 min on 16 vCPUs (AMD EPYC).", "r²SCAN relaxation in a fixed cell, 3 runs (2×2×2 k-mesh): from 51 s (63 atoms, 5 steps) to 94 s (63 atoms, 6 steps) on 4 vCPUs (Intel Xeon), summing to 3.9 min.", "r²SCAN single point, 8 runs: from 4 s (4 atoms, 128 k-points) to 74 s (63 atoms, 2×2×2 k-mesh, spin-polarised) on 4 vCPUs, summing to 5.7 min.", "Together these used 80 vCPU-minutes.", "Its runs, timed or not, include those on the perfect crystal, but not any shared ones behind its element's energy."]}}